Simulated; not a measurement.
{"formula": "Y2Rh3Cu", "space_group": "R-3m", "property": "optical response and colour of a metal", "method": {"name": "r²SCAN", "program": "dft", "known_error": "In our tests on 21 metals, its reflectance near 633 nm missed the measured one by 4 percentage points in the median, but by 19 to 28 in copper, TiN and AuAl₂, and in an earlier test by 38 in VN."}, "notes": ["The spectrum is that of independent particles, without local fields or spin–orbit coupling. The free electrons' damping isn't calculated, but taken as 0.1 eV. The transitions between bands are smeared by 0.1 eV, and their lifetimes, which would smooth peaks and dips, are left out.", "A reflectance is a flat surface's at normal incidence, and the colour is that of its mirror reflection in daylight. They and ε are means over polarisations. The film is free-standing and has that mean ε, and the sunlight is AM1.5G. The sphere is far smaller than the wavelength, and a value for a range is a mean over photon energy. The dip is the lowest clear local minimum from 390 to 750 nm, and its place is only rough.", "The lowest plasmon is taken as the first energy at which ε₁ rises through zero with an ε₂ under 2, or under 5 if that zero is sharp. The strongest peak of energy loss can lie far higher. Over 8 eV ε₁ often grazes zero, so the plasmon can be many eV wide, and another zero could have counted. Its energy hasn't been tested against measurement."], "structure": {"cell": {"a": 5.406, "c": 12.239}, "sites": [["Y", "6c", 0, 0, 0.372], ["Rh", "9d", 0.5, 0, 0.5], ["Cu", "3a", 0, 0, 0]], "relaxed_in": "r²SCAN", "starting_structure": "a calculated one from the Alexandria database"}, "values": {"unscreened_plasma_energy_of_free_electrons_eV": 4.04, "polarisation_of_plasmon_and_onset": "none, as they are those of the mean ε", "lowest_plasmon_eV": 9.98, "interband_onset_eV": null, "reflectance_percent": {"450 nm": 58, "550 nm": 57, "633 nm": 56, "650 nm": 57}, "permittivity_at_633_nm": {"ε1": -2.1, "ε2": 21}, "dip_in_reflectance": {"wavelength_nm": 600, "reflectance_percent": 56}, "interband_ε2": {"0.5 eV": 66, "0.75 eV": 59, "1 eV": 45, "1.25 eV": 41, "1.5 eV": 31, "2 eV": 21, "3 eV": 14, "5 eV": 7.5}, "plasmonic_quality_−ε1/ε2_at_633_nm": 0.1, "colour_CIELAB": {"L*": 80, "a*": -2, "b*": -1, "C*": 2}, "sunlight_absorbed_by_an_opaque_piece_percent": 37, "daylight_through_a_10_nm_film_percent": 19, "width_of_hyperbolic_range_eV": 0.0, "absorption_of_a_small_sphere_in_water_um2_per_um3": {"400 to 700 nm": 14, "700 to 1350 nm": 4.3}, "mean_interband_ε2_from_800_to_2500_nm": 47}, "ground_state": {"method": "r²SCAN", "program": "dft", "energy_above_hull_meV_per_atom": 24, "magnetic_order": "none"}, "notes_on_the_results": {"notes": ["The free electrons' plasma energy is 4.04 eV (4.0 across c and 4.1 along c). With the transitions between bands, the lowest plasmon lies at 9.98 eV, where the mean ε₁ rises through zero and ε₂, with the free electrons' part, is 1.8.", "The mean ε₂ of the transitions between bands is already over 1 at 0.3 eV, the lowest energy that is looked at, so no onset is given. A clear window, in which it stays under 1 just above the plasmon, is looked for only where the plasmon lies under 5 eV.", "At 633 nm, by axis, ε is −4.1 + 20i across c and 1.9 + 21i along c. Depending on the polarisation, it reflects 58% across c and 53% along c, a contrast of 5 points.", "The absorption of a small sphere of it in water has no strong, clear peak between 0.5 and 5 eV, but rises to 71 μm² per μm³ by 5 eV. The sphere's plasmon needs ε₁ near −3.5 and a small ε₂.", "From 1.89 eV to 2.28 eV, ε₁ is negative for one polarisation and positive for another. But to count as hyperbolic it has to be larger in size than ε₂ in both, and no such range is 0.05 eV wide. Within that stretch it comes nearest at 2.04 eV, where ε is −2.8 + 20i across c and 2.9 + 22i along c."]}, "run_times": {"this_property": ["r²SCAN single point with independent-particle optics (6 atoms, 676 k-points, 338-point k-mesh for the optics, 104 bands, k·p interpolation between the k-points): 50 s on 4 vCPUs (AMD EPYC)."]}}